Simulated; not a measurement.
{"formula": "AlPO4", "space_group": "P6_222", "property": "effective masses", "method": {"name": "r²SCAN without spin–orbit coupling or phonons, as the bare bands' conductivity masses, averaged over each edge's carriers at 300 K", "program": "The DFT code and BoltzTraP2 26.3.1"}, "notes": ["A carrier's mass is the harmonic mean over directions.", "The distance to the next band is the least at one k-point, among the states within 0.1 eV of the edge.", "The remaining notes are on the crystal's structure and ground state.", "A real form can lie above another if it is made at high pressure or temperature. DFT can also misrank two forms, as r²SCAN puts rutile above anatase, and hcp Co above bcc.", "The gap in r²SCAN is typically 20 to 30% too narrow, by our tests."], "caution": "Some of these results are doubtful; see the notes after them.", "values": {"electron_mass_mₑ": 0.55, "electron_masses_by_direction_mₑ": {"in the ab plane": 0.55, "along c": 0.54}, "electron_density_of_states_mass_mₑ": 0.54, "effective_density_of_conduction_states_at_300_K_per_cm3": 1e+19, "conduction_bottom_at": "Γ", "distance_to_the_next_conduction_band_eV": 1.1, "hole_mass_mₑ": 5.2, "hole_masses_by_direction_mₑ": {"in the ab plane": 7.7, "along c": 3.1}, "hole_density_of_states_mass_mₑ": 13, "effective_density_of_valence_states_at_300_K_per_cm3": 1.1e+21, "valence_top_at": "M", "distance_to_the_next_valence_band_eV": 0.0}, "structure": {"cell": {"a": 5.123, "c": 11.266}, "sites": [["Al", "3c", 0.5, 0, 0], ["P", "3d", 0.5, 0, 0.5], ["O", "12k", 0.1939, 0.4202, 0.2441]], "relaxed_in": "r²SCAN", "starting_structure": "a measured one from the Crystallography Open Database"}, "ground_state": {"method": "r²SCAN", "program": "dft", "energy_above_hull_meV_per_atom": 13, "magnetic_order": "none"}, "notes_on_the_results": {"notes": ["The remaining notes are on the crystal's structure and ground state.", "Its volume ends 5% larger than in the measured structure from which it began, which is beyond the usual error.", "The crystal lies 13 meV per atom above another structure of this formula, a measured one (COD 9010367) in space group P3_121."], "on_the_method": {"known_error": "We have no test on bands as narrow as its holes', whose masses depend strongly on the functional, and whose real carriers often hop as small polarons, while in our tests the electrons' masses of 12 semiconductors were 8% off HSE06's."}}, "run_times": {"this_property": ["r²SCAN single point with band energies (18 atoms, 50 k-points, bands at 30 k-points): 24 s on 4 vCPUs (AMD EPYC).", "r²SCAN single point with band energies, 4 runs (18 atoms, 50 k-points): from 13 s (bands at 148 k-points) to 31 s (bands at 320 k-points) on 16 vCPUs (AMD EPYC), summing to 80 s.", "BoltzTraP2, band interpolation and Boltzmann transport (18 atoms, 7 bands, 331 irreducible k-points): 5 s on 4 vCPUs (Intel Xeon).", "Together these used 23 vCPU-minutes."]}}